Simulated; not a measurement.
{"property": "binding energies and charge levels of a defect pair", "host": "SiGe, ordered as zinc blende (the real alloy is random)", "formula": "SiGe", "space_group": "F-43m", "defect": "B on a site of Ge next to B on a site of Si", "symbol": "B_Ge–B_Si", "method": "The defects' values and the gaps are calculated by DFT, and not measured. The main ones are the hybrid HSE06's, with r²SCAN's beside them where those were obtained. The program is the DFT code, a plane-wave PAW code, at 420 eV, with one mean-value k-point in each supercell. In every functional the cell is held at r²SCAN's lattice, and the host's sites and the distances between them are r²SCAN's. At each charge r²SCAN relaxed many starts in the small cell (sites, bonds made or broken, spins and random moves), and the best of those in the main cell. HSE06 then relaxed the best few at the charges that might be stable, with further starts where a carrier might settle on one atom. In the main cell the lowest states' energies add r²SCAN's change from that k-point to a 2×2×2 mesh. Charged cells have Kumagai and Oba's correction (Phys. Rev. B 89, 195205), by our own code, with the static permittivity. Band edges are the perfect crystal's in the same functional, a hybrid's from a coarse mesh plus r²SCAN's change to a fine one, and they aren't shifted to the measured gap. As a check of the size, r²SCAN's lowest structures were relaxed again in the large cell. There is no spin–orbit coupling, dispersion term or vibrational energy. Each run's spin is collinear and fixed. Open shells with no net spin were tried only on dangling bonds in a covalent crystal, or where some moments had turned over by themselves. Holes on separate anions were mostly tried only with parallel spins, so their net spin is undecided.", "known_error": "Against 60 measured levels of pairs, most of them in Si and none a deep one in an oxide, this method's HSE06 missed by 0.09 eV on average and by at most 0.42, so close levels or spins may be in the wrong order, and 14 of the 60 came out metastable or at or beyond a band's edge. Against 18 measured binding energies HSE06 missed by 0.21 eV on average and by at most 0.74, nearly always binding too strongly. Other functionals' values weren't checked against measurements. Levels in wide-gap oxides and nitrides are probably less sure, since they move with the share of exact exchange. The large cell moved about 95% of r²SCAN's levels and bindings by 0.09 eV or less, though it tends to move a layered host's further. Searching 61 defects again, with three times the random moves, found a lower state in HSE06 for 5 of them, by 0.2 to 0.5 eV, and at 7 of 183 stable charges.", "definitions": "The two parts are nearest neighbours of their kinds of site, and an interstitial lies beside its partner or on an atom beside it. A binding energy is the separate parts' energy less the pair's, so it's positive where they attract. At a fixed charge the parts share it in the cheapest way that their counted states allow, which may leave a hole (h⁺) or an electron (e⁻) to the crystal. At a given Fermi level each has its own stable charge, and electrons come and go at that level. A neutral defect is the lowest of its neutral state and its charged ones with their carriers given to the crystal, at the band's edge or self-trapped. Each charge has the lowest sites, shape and spin that were found for it, so a level may join states on unlike sites. Levels are thermodynamic. Stable charges, structures and unlabelled values are HSE06's. A level at or just beyond an edge is of a localised state, and may lie inside the real gap, above all where HSE06's is too narrow. Another functional's values are for the same charges, from its own valence band, and may lie outside its own gap. They're left out where no such state was obtained in it, or its lowest isn't counted. A state isn't counted if a carrier has over 30% of its weight spread on the far half of the atoms, so shallow, hydrogen-like levels are missing, and such a donor or acceptor shows as charged across the gap. Nor is one in which the host breaks down at an extreme charge, by joining its anions with more holes than the parts bring or by further atoms leaving their sites, though most that have a milder charge's shape do count, as do most pairs with v_O at +2. Such states weren't searched in full. A state's energy is its cell's less the perfect cell's, with its electrons exchanged at the valence band's top and no reservoir for its atoms. Its nearest atoms are in Å from its middle. An atom's moment is the spin in its share of the cell, which can be a neighbour's dangling bond's. A small v is a vacancy.", "notes_with_values_in_HSE06_unless_they_name_another_method": ["Some of these results are doubtful; see the notes after them."], "band_gap_eV": {"HSE06": 1.1, "r2SCAN": 0.77}, "binding_energies": {"at_fixed_charge": [{"reaction": "B_Ge(-1) + B_Si(-1) → B_Ge–B_Si(-2)", "binding_eV": {"HSE06": -0.92, "r2SCAN": -0.88, "r2SCAN_in_the_large_cell": -0.87}}], "by_fermi_level_in_HSE06": [{"fermi_level": "the valence band's top", "reaction": "B_Ge(-1) + B_Si(-1) → B_Ge–B_Si(-2)", "binding_eV": {"HSE06": -0.92}}, {"fermi_level": "mid-gap", "reaction": "B_Ge(-1) + B_Si(-1) → B_Ge–B_Si(-2)", "binding_eV": {"HSE06": -0.92}}, {"fermi_level": "the conduction band's bottom", "reaction": "B_Ge(-1) + B_Si(-1) → B_Ge–B_Si(-2)", "binding_eV": {"HSE06": -0.92}}], "between_neutral_defects_in_HSE06": {"binding_eV": {"HSE06": -0.92}, "with_their_carriers_in_the_crystal": ["B_Ge–B_Si(-2)", "B_Ge(-1)", "B_Si(-1)"]}, "further_apart_in_r2SCAN": {"charge": -2, "about": "Some pairings beyond nearest neighbours, on the nearest pair's kinds of site, each relaxed once at its spin, with no search. A negative energy means that it's bound more strongly.", "pairings": [{"sites_apart_Å": 4.6, "energy_above_the_nearest_pair_eV": {"r2SCAN": -0.64}}]}}, "stable_charges_in_HSE06": [-2], "charge_transition_levels": [], "levels_at_or_just_beyond_an_edge_in_HSE06": [{"transition": "(0/-2)", "above_valence_band_eV": {"HSE06": -0.01, "r2SCAN": -0.13, "r2SCAN_in_the_large_cell": -0.12}, "below_conduction_band_in_HSE06_eV": 1.1}], "parts_alone": {"B_Ge": {"stable_charges_in_HSE06": [-1], "charge_transition_levels": []}, "B_Si": {"stable_charges_in_HSE06": [-1], "charge_transition_levels": []}}, "states": [{"method": "HSE06, with r²SCAN's change to the finer mesh in its energy", "charge": 0, "stable_for_fermi_levels_eV": null, "net_spin_μB": 0, "structure": "One B lies 0.53 Å from a 4-fold site of Ge, with 3 Si at 2.03 Å. One B lies 0.51 Å from a 4-fold site of Si, with 3 Ge at 2.08 Å. Those two atoms are 3.44 Å apart.", "energy_eV": {"HSE06": 4623.325}, "of_which_Kumagai_Oba_correction_eV": 0}, {"method": "HSE06, with r²SCAN's change to the finer mesh in its energy", "charge": -2, "stable_for_fermi_levels_eV": [0.0, 1.1], "net_spin_μB": 0, "structure": "One B lies on a 4-fold site of Ge, with 1 B at 1.84 Å and 3 Si at 2.11 to 2.12 Å. One B lies 0.32 Å from a 4-fold site of Si, with 1 B at 1.84 Å and 3 Ge at 2.19 Å. Those two atoms are 1.84 Å apart.", "energy_eV": {"HSE06": 4623.31}, "of_which_Kumagai_Oba_correction_eV": 0.488, "nearest_atoms": ["B -0.53 0.53 0.54", "B 0.53 -0.53 -0.54", "Si 0.54 1.82 1.82", "Si -1.82 -0.54 1.82", "Si -1.82 1.82 -0.54", "Ge -0.53 -1.89 -1.88", "Ge 1.89 0.53 -1.88", "Ge 1.88 -1.88 0.53"]}], "search": {"charges_tried": [-4, -3, -2, -1, 0, 1, 2], "r2SCAN_relaxations_in_the_small_cell": 288, "r2SCAN_relaxations_in_the_main_cell": 12, "HSE06_relaxations": 3}, "host_crystal": {"lattice": "relaxed in r²SCAN", "primitive_cell_Å": ["2.7725 -2.7725 0.0000", "-2.7725 0.0000 -2.7724", "2.7725 2.7725 0.0000"], "atoms_Å": ["Ge 2.7725 2.7725 0.0000", "Si 1.3863 -1.3863 -1.3862"], "static_permittivity_in_r2SCAN_xx_yy_zz": [13.0, 13.0, 13.0], "supercells": {"small": {"atoms": 64, "nearest_image_Å": 11.1}, "main": {"atoms": 216, "nearest_image_Å": 16.6, "matrix": [[3, 6, 3], [3, 0, 3], [3, 0, -3]], "k_point": [0.23, -0.23, -0.25]}, "large": {"atoms": 512, "nearest_image_Å": 22.2}}}, "notes_on_the_results": {"notes_with_values_in_HSE06_unless_they_name_another_method": ["B_Si(-1) is metastable: in r²SCAN the same atoms are 0.30 eV lower as another defect, which isn't counted and wasn't itself searched. There: One Ge lies 0.31 Å from a 4-fold site of Si, with 1 B at 2.16 Å and 3 Ge at 2.48 Å. One B lies on a 4-fold site of Ge, with 3 Si at 2.08 Å and 1 Ge at 2.16 Å. Those two atoms are 2.16 Å apart."]}, "run_times": ["search of many r²SCAN relaxations, four at a time, in the small cell, 11 runs (64 atoms): 430 to 1,260 s each on 16 vCPUs (AMD EPYC).", "r²SCAN relaxation, in the main cell, 14 runs: 5 to 13 s each on one H100.", "HSE06 band edges, in the primitive cell (2 atoms): 12 s on 32 vCPUs (AMD EPYC).", "r²SCAN band edges, in the primitive cell, 2 runs (2 atoms): 7 to 19 s each on 32 vCPUs (AMD EPYC).", "HSE06 relaxation, in the main cell, 4 runs: 10 to 46 s each on one H100.", "r²SCAN single point, in the main cell on 2×2×2 k-points, 6 runs: 7 s each on one H100.", "r²SCAN single point, in the main cell, 2 runs: 4 s each on one H100.", "r²SCAN relaxation, in the large cell, 3 runs: 13 to 15 s each on one H100."]}